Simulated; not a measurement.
{"formula": "Rb3Mn2O8", "space_group": "R-3m", "property": "band gap", "method": {"name": "HSE06, without phonons or spin–orbit coupling", "program": "dft", "known_error": "In our tests on 44 magnetic insulators of 3d metals, HSE06 missed the measured gap, mostly an edge of absorption, by 0.7 eV on average, and was usually too wide."}, "notes": ["The least direct gap is taken within one spin.", "HSE06 can hold up moments and open a false gap in a compound that is really a metal, as many with one d electron or a mixed valence are.", "Coordinates of k are in the reciprocal axes of the conventional cell.", "The remaining notes are on the crystal's structure and ground state.", "r²SCAN+U can choose the wrong magnetic order, or give one to a crystal that really has none."], "caution": "The crystal's structure or ground state is in some doubt; see the notes after the results.", "values": {"band_gap_eV": 0.17, "gap_type": "indirect", "valence_top_at": "zone-boundary point k = (0.5, 0, 0.5)", "conduction_bottom_at": "zone-boundary point k = (0, 0.5, 1)", "least_direct_gap_eV": 0.29, "least_direct_gap_at": "zone-boundary point k = (0, 0.5, 1)", "sizes_of_the_largest_moments_within_atomic_spheres_μB": {"Mn": 0.5}}, "structure": {"cell": {"a": 5.916, "c": 22.099}, "sites": [["Rb", "3a", 0, 0, 0], ["Rb", "6c", 0, 0, 0.2048], ["Mn", "6c", 0, 0, 0.4087], ["O", "6c", 0, 0, 0.3358], ["O", "18h", 0.1488, 0.8512, 0.5665]], "relaxed_in": "r²SCAN+U (U = 1.7 eV on Mn)", "starting_structure": "a guess, made by putting other elements into another crystal's structure, and relaxing or resizing it with learned potentials"}, "ground_state": {"method": "r²SCAN+U", "program": "dft", "energy_above_hull_meV_per_atom": 24, "band_gap_eV": 0.0, "magnetic_order": "ferromagnetic", "kind_of_order_is_decided_in_this_method": false}, "notes_on_the_results": {"notes": ["Both edges belong to the majority spin.", "The remaining notes are on the crystal's structure and ground state.", "The magnetic order is undecided, since the lowest states are too close to rank with confidence.", "In its magnetic order, a distortion strains the crystal by up to 0.3%, which is averaged out in the structure that is given.", "The crystal comes out as a metal with its U, which suits insulators: a U favours moments, and an order of charges or orbitals that would open a gap can be missed."]}, "run_times": {"this_property": ["HSE06 single point with band energies, 3 runs (13 atoms, 75 k-points, spin-polarised): from 89 s (bands at 7 k-points) to 2.3 min (bands at 6 k-points) on 16 vCPUs (Intel Xeon), summing to 5.3 min.", "PBEsol+U single point, 2 runs (13 atoms, 12 k-points, spin-polarised): 7 to 9 s each on 4 vCPUs (Intel Xeon).", "PBEsol+U search for the lowest filling of the orbitals (13 atoms, 12 k-points, spin-polarised, light settings): 4.0 min on 4 vCPUs (Intel Xeon).", "Together these used 1.7 vCPU-hours."]}}